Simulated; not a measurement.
{"property": "binding energies and charge levels of a defect pair", "host": "bulk 2H-WSe₂", "formula": "WSe2", "space_group": "P6_3/mmc", "defect": "Nb on a site of W next to a vacancy of Se", "symbol": "Nb_W–v_Se", "method": "The defects' values and the gaps are calculated by DFT, and not measured. The main ones are the hybrid HSE06's, with r²SCAN's beside them where those were obtained. The program is the DFT code, a plane-wave PAW code, at 420 eV, with one mean-value k-point in each supercell. In every functional the cell is held at the measured lattice, and the host's sites and the distances between them are r²SCAN's. At each charge r²SCAN relaxed many starts in the small cell (sites, bonds made or broken, spins and random moves), and the best of those in the main cell. HSE06 then relaxed the best few at the charges that might be stable, with further starts where a carrier might settle on one atom. Charged cells have Kumagai and Oba's correction (Phys. Rev. B 89, 195205), by our own code, with the static permittivity. Band edges are the perfect crystal's in the same functional, a hybrid's from a coarse mesh plus r²SCAN's change to a fine one, and they aren't shifted to the measured gap. As a check of the size, r²SCAN's lowest structures were relaxed again in the large cell. There is no spin–orbit coupling, dispersion term or vibrational energy. Each run's spin is collinear and fixed. Open shells with no net spin were tried only on dangling bonds in a covalent crystal, or where some moments had turned over by themselves. Holes on separate anions were mostly tried only with parallel spins, so their net spin is undecided.", "known_error": "Against 60 measured levels of pairs, most of them in Si and none a deep one in an oxide, this method's HSE06 missed by 0.09 eV on average and by at most 0.42, so close levels or spins may be in the wrong order, and 14 of the 60 came out metastable or at or beyond a band's edge. Against 18 measured binding energies HSE06 missed by 0.21 eV on average and by at most 0.74, nearly always binding too strongly. Other functionals' values weren't checked against measurements. Levels in wide-gap oxides and nitrides are probably less sure, since they move with the share of exact exchange. The large cell moved about 95% of r²SCAN's levels and bindings by 0.09 eV or less, though it tends to move a layered host's further. Searching 61 defects again, with three times the random moves, found a lower state in HSE06 for 5 of them, by 0.2 to 0.5 eV, and at 7 of 183 stable charges.", "definitions": "The two parts are nearest neighbours of their kinds of site, and an interstitial lies beside its partner or on an atom beside it. A binding energy is the separate parts' energy less the pair's, so it's positive where they attract. At a fixed charge the parts share it in the cheapest way that their counted states allow, which may leave a hole (h⁺) or an electron (e⁻) to the crystal. At a given Fermi level each has its own stable charge, and electrons come and go at that level. A neutral defect is the lowest of its neutral state and its charged ones with their carriers given to the crystal, at the band's edge or self-trapped. Each charge has the lowest sites, shape and spin that were found for it, so a level may join states on unlike sites. Levels are thermodynamic. Stable charges, structures and unlabelled values are HSE06's. A level at or just beyond an edge is of a localised state, and may lie inside the real gap, above all where HSE06's is too narrow. Another functional's values are for the same charges, from its own valence band, and may lie outside its own gap. They're left out where no such state was obtained in it, or its lowest isn't counted. A state isn't counted if a carrier has over 30% of its weight spread on the far half of the atoms, so shallow, hydrogen-like levels are missing, and such a donor or acceptor shows as charged across the gap. Nor is one in which the host breaks down at an extreme charge, by joining its anions with more holes than the parts bring or by further atoms leaving their sites, though most that have a milder charge's shape do count, as do most pairs with v_O at +2. Such states weren't searched in full. A state's energy is its cell's less the perfect cell's, with its electrons exchanged at the valence band's top and no reservoir for its atoms. Its nearest atoms are in Å from its middle. An atom's moment is the spin in its share of the cell, which can be a neighbour's dangling bond's. A small v is a vacancy.", "notes_with_values_in_HSE06_unless_they_name_another_method": ["Some of these results are doubtful; see the notes after them."], "band_gap_eV": {"HSE06": 1.45, "r2SCAN": 1.1}, "binding_energies": {"at_fixed_charge": [{"reaction": "Nb_W(-1) + v_Se(0) → Nb_W–v_Se(-1)", "binding_eV": {"HSE06": 0.09, "r2SCAN": 0.07, "r2SCAN_in_the_large_cell": 0.06}}], "by_fermi_level_in_HSE06": [{"fermi_level": "the valence band's top", "reaction": "Nb_W(-1) + v_Se(0) → Nb_W–v_Se(-1)", "binding_eV": {"HSE06": 0.09}}, {"fermi_level": "mid-gap", "reaction": "Nb_W(-1) + v_Se(0) → Nb_W–v_Se(-1)", "binding_eV": {"HSE06": 0.09}}, {"fermi_level": "the conduction band's bottom", "reaction": "Nb_W(-1) + v_Se(-1) → Nb_W–v_Se(-1) + e⁻", "binding_eV": {"HSE06": -0.21}}], "between_neutral_defects_in_HSE06": {"binding_eV": {"HSE06": 0.09}, "with_their_carriers_in_the_crystal": ["Nb_W–v_Se(-1)", "Nb_W(-1)"]}, "further_apart_in_r2SCAN": {"charge": -1, "about": "Some pairings beyond nearest neighbours, on the nearest pair's kinds of site, each relaxed once at its spin, with no search. A negative energy means that it's bound more strongly.", "pairings": [{"sites_apart_Å": 4.14, "energy_above_the_nearest_pair_eV": {"r2SCAN": 0.03}}, {"sites_apart_Å": 4.81, "energy_above_the_nearest_pair_eV": {"r2SCAN": 0.09}}, {"sites_apart_Å": 5.28, "energy_above_the_nearest_pair_eV": {"r2SCAN": 0.03}}, {"sites_apart_Å": 5.28, "energy_above_the_nearest_pair_eV": {"r2SCAN": 0.04}}]}}, "stable_charges_in_HSE06": [-1], "charge_transition_levels": [], "parts_alone": {"Nb_W": {"stable_charges_in_HSE06": [-1], "charge_transition_levels": []}, "v_Se": {"stable_charges_in_HSE06": [0, -1], "charge_transition_levels": [{"transition": "(0/-1)", "above_valence_band_eV": {"HSE06": 1.15, "r2SCAN": 0.97, "r2SCAN_in_the_large_cell": 0.95}, "below_conduction_band_in_HSE06_eV": 0.3}]}}, "states": [{"method": "HSE06", "charge": -1, "stable_for_fermi_levels_eV": [0.0, 1.45], "net_spin_μB": 0, "structure": "One Nb lies on a 6-fold site of W, with 5 Se at 2.53 to 2.56 Å and 2 W at 3.11 Å. A 3-fold site of Se is empty, 2.47 Å from the Nb.", "energy_eV": {"HSE06": 11303.92}, "of_which_Kumagai_Oba_correction_eV": 0.267, "nearest_atoms": ["Nb -0.77 -0.45 0.85", "W 0.81 2.24 0.88", "W 2.34 -0.42 0.88", "Se 0.80 0.46 2.62", "Se -2.51 0.44 2.49", "Se -0.87 -2.40 2.49", "Se -0.83 -2.36 -0.85", "Se -2.46 0.46 -0.85", "Se -0.80 3.20 -0.81", "Se 2.37 -2.30 -0.81", "Se 2.38 3.20 -0.83", "Se 3.97 0.46 -0.83", "W -2.49 2.34 0.82", "W 0.78 -3.32 0.82", "W -4.14 -0.50 0.80", "W -2.50 -3.34 0.80"]}, {"method": "HSE06", "charge": -2, "stable_for_fermi_levels_eV": null, "net_spin_μB": 1, "structure": "One Nb lies on a 6-fold site of W, with 5 Se at 2.53 to 2.57 Å and 2 W at 3.09 Å. A 3-fold site of Se is empty, 2.41 Å from the Nb. Its largest moments, in μB, are 0.50 on W and 0.48 on W.", "energy_eV": {"HSE06": 11305.564}, "of_which_Kumagai_Oba_correction_eV": 0.792}, {"method": "HSE06", "charge": -3, "stable_for_fermi_levels_eV": null, "net_spin_μB": 0, "structure": "One Nb lies on a 6-fold site of W, with 5 Se at 2.52 to 2.59 Å and 2 W at 2.97 to 3.10 Å. A 3-fold site of Se is empty, 2.36 Å from the Nb.", "energy_eV": {"HSE06": 11307.76}, "of_which_Kumagai_Oba_correction_eV": 1.509}], "search": {"charges_tried": [-5, -4, -3, -2, -1, 0, 1], "r2SCAN_relaxations_in_the_small_cell": 246, "r2SCAN_relaxations_in_the_main_cell": 9, "HSE06_relaxations": 3}, "host_crystal": {"lattice": "measured (Schutte et al., Journal of Solid State Chemistry, 1987, doi:10.1016/0022-4596(87)90057-0), with the atoms relaxed in r²SCAN", "primitive_cell_Å": ["3.2820 0.0000 0.0000", "-1.6410 2.8423 0.0000", "0.0000 0.0000 12.9600"], "atoms_Å": ["W 0.0000 1.8949 3.2400", "W 1.6410 0.9474 9.7200", "Se 0.0000 1.8949 8.0526", "Se 1.6410 0.9474 4.9074", "Se 1.6410 0.9474 1.5726", "Se 0.0000 1.8949 11.3874"], "static_permittivity_in_r2SCAN_xx_yy_zz": [14.7, 14.7, 6.8], "supercells": {"small": {"atoms": 72, "nearest_image_Å": 11.4}, "main": {"atoms": 120, "nearest_image_Å": 13.1, "matrix": [[0, -4, 0], [1, 0, 1], [-5, -3, 0]], "k_point": [0.23, 0.27, 0.25]}, "large": {"atoms": 240, "nearest_image_Å": 18.3}}}, "notes_on_the_results": {"notes_with_values_in_HSE06_unless_they_name_another_method": ["Nb_W(0) has a state whose carrier is too diffuse for this cell (33% of it is on the far half of the atoms), which isn't counted. As the cell gives it, it would be stable by up to 0.08 eV, so a level near that band may be missing."]}, "run_times": ["search of many r²SCAN relaxations, four at a time, in the small cell, 12 runs (71 to 72 atoms): 1,342 to 7,591 s each on 16 vCPUs (AMD EPYC, Intel Xeon).", "r²SCAN relaxation, in the main cell, 16 runs: 88 to 373 s each on 8 vCPUs (AMD EPYC, Intel Xeon).", "HSE06 band edges, in the primitive cell (6 atoms): 15 s on 32 vCPUs (AMD EPYC).", "r²SCAN band edges, in the primitive cell, 2 runs (6 atoms): 6 to 10 s each on 32 vCPUs (AMD EPYC).", "HSE06 relaxation, in the main cell, 4 runs: 8 to 17 s each on one H100.", "r²SCAN relaxation, in the large cell, 3 runs: 6 to 13 s each on one H100."]}